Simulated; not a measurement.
{"formula": "SrBiO3", "space_group": "P2_1/c", "property": "relaxed structure and formation energy", "method": {"name": "r²SCAN", "program": "dft", "known_error": "On oxides and halides in our tests, it missed measured formation enthalpies by 0.07 eV per atom and volumes by 1% on average. Its competing phases and elements may have used one too. Put on one zero, their energies agreed within 0.13 meV per atom in nine of ten, but about one magnetic run in fifty ended in another state."}, "notes": ["A learned potential took the relaxation's first steps, and DFT finished it. No distortion of lower symmetry was looked for, except any that an order of spins or orbitals brings, so the crystal may be unstable against one.", "The values with spin–orbit coupling rest on a further run, with no atom moved. All the others leave it out. In our tests on four compounds of Pb, formation energies lay 0.12 eV per atom below measured enthalpies on average without the coupling, and 0.03 below with it.", "The hull is built from a list of measured and predicted phases of these elements, in the same method. Most of those were relaxed by a learned potential and then loosely by DFT, which in a few left the potential's cell as it was.", "Without spin–orbit coupling, which lowers free atoms of Tl, Pb, Bi and Po, the cohesive energy is too high.", "A label such as Bi1 counts that element's sites, in the structure's order.", "The formation energy is relative to fcc Sr (ferromagnetic in r²SCAN, unlike the real metal; the moments lower that metal by about 8 meV per Sr atom), rhombohedral Bi and O₂ molecules.", "With spin–orbit coupling a gap in r²SCAN is usually too narrow, so it needn't be nearer the real one than the gap without."], "values": {"formation_energy_eV_per_atom": -1.995, "energy_above_hull_meV_per_atom": 0, "cohesive_energy_eV_per_atom": 4.52, "band_gap_eV": 0.72, "gap_is_direct": false, "least_direct_gap_eV": 1.44, "density_g_per_cm3": 7.39, "volume_Å3_per_atom": 15.48, "magnetic_order": "none", "formation_energy_with_spin_orbit_eV_per_atom": -1.898, "band_gap_with_spin_orbit_eV": 0.62, "least_direct_gap_with_spin_orbit_eV": 1.35, "dimensions_of_bonding": 3, "is_polar": false, "nearest_neighbours_Å": {"Bi–O": 2.12, "Sr–O": 2.5}, "neighbours": {"Sr": "8 O at 2.50 to 3.06 Å [1 more O at 3.56 Å]", "Bi1": "6 O (2 at 2.12 and 4 at 2.13 Å) [BiO₆ octahedron]", "Bi2": "6 O (2 at 2.31 and 4 at 2.33 Å) [BiO₆ octahedron, angles 87 to 93°]", "O1": "2 Bi at 2.13 and 2.33 Å and 3 Sr (1 at 2.53, 1 at 2.79 and 1 at 3.06 Å)", "O2": "2 Bi at 2.12 and 2.31 Å and 3 Sr (1 at 2.53, 1 at 2.82 and 1 at 3.03 Å)", "O3": "2 Bi at 2.13 and 2.33 Å and 2 Sr at 2.50 and 2.60 Å"}, "shortest_distances_of_other_pairs_Å": {"Sr–Bi": 3.48}, "lowest_mixture_of_other_formulas": [{"formula": "Sr4Bi2O9", "space_group": "P2_1/c", "share_of_atoms": 0.375, "formation_energy_eV_per_atom": -2.206, "structure_is_by_analogy": true}, {"formula": "SrBi2O4", "space_group": "C2/m", "share_of_atoms": 0.35, "formation_energy_eV_per_atom": -1.855, "structure_is_from": "the Materials Project"}, {"formula": "Sr2Bi2O7", "space_group": "Imma", "share_of_atoms": 0.275, "formation_energy_eV_per_atom": -1.875, "structure_is_by_analogy": true}], "energy_above_that_mixture_meV_per_atom": -3}, "measured": ["Measured at an unlisted temperature: a = 5.948 Å, b = 6.095 Å, c = 10.357 Å and β = 124.99° (Kazakov et al., Nature, 1997; COD 1008815). The relaxed volume is 0.6% larger. In the measured cell, the relaxed fractional coordinates put every atom within 0.07 Å of its measured place.", "Measured: volume 15.38 Å³/atom (diffraction)."], "structure": {"cell": {"a": 5.947, "b": 6.128, "c": 10.363, "beta": 124.94}, "sites": [["Sr", "4e", 0.2366, 0.0502, 0.7507], ["Bi", "2a", 0, 0, 0], ["Bi", "2d", 0.5, 0, 0.5], ["O", "4e", 0.1298, 0.2154, 0.4413], ["O", "4e", 0.2345, 0.6932, 0.4476], ["O", "4e", 0.3419, 0.0417, 0.2376]], "relaxed_in": "r²SCAN", "before_relaxation": {"source": "a measured one from the Crystallography Open Database", "space_group": "P2_1/c", "cell": {"a": 5.948, "b": 6.095, "c": 10.357, "beta": 124.99}, "sites": [["Sr", "4e", 0.2338, 0.0455, 0.749], ["Bi", "2a", 0, 0, 0], ["Bi", "2d", 0.5, 0, 0.5], ["O", "4e", 0.131, 0.214, 0.444], ["O", "4e", 0.238, 0.69, 0.454], ["O", "4e", 0.3354, 0.0383, 0.241]]}}, "notes_on_the_results": {"notes": ["Through its 8 O, Sr shares faces with 2 Bi, edges with 4 Sr and 4 Bi, and corners with 6 Sr and 2 Bi. Through its 6 O, each Bi shares faces with 2 Sr, edges with 4 Sr, and corners with 2 Sr and 6 Bi (Bi–O–Bi 145 to 149°).", "Learned potentials relaxed some other structures of this formula and put them higher, and DFT didn't calculate them, so one may still be lower. The nearest are in space groups C2/m and R-3, and are estimated to lie about 20 and 20 meV per atom higher.", "The relaxed crystal is itself among the listed phases, one from the Materials Project, and the Materials Project or the COD lists a sample in its space group.", "No moments survive from a start with parallel spins.", "The band gap is indirect, from the zone-boundary point k = (0.5, 0.5, 0) to the zone-boundary point k = (0.5, 0, 0). The least direct gap lies at the zone-boundary point k = (0.5, 0, 0). Here k is in the reciprocal axes of the conventional cell.", "At its size, the gap in r²SCAN is typically 20 to 40% too narrow, by our tests, and can be under half the real one."]}, "run_times": {"relaxation_and_ground_state": ["r²SCAN single point, 2 runs (20 atoms, 36 k-points): 8 s and 12 s (spin-polarised) on 4 vCPUs (AMD EPYC).", "r²SCAN relaxation, 2 runs (20 atoms): 6 s (36 k-points, 7 steps) and 6 s (126 k-points, 2 steps) on 16 vCPUs (AMD EPYC).", "r²SCAN single point with band energies, 5 runs (20 atoms, 72 k-points): from 5 s to 13 s (both of those: bands at 15 k-points) on 16 vCPUs, summing to 41 s.", "r²SCAN+SOC single point with band energies, 2 runs (20 atoms, 36 k-points): 22 s (bands at 12 k-points) and 23 s (with a search for the band edges over many further k-points) on 16 vCPUs (AMD EPYC).", "Together these used 27 vCPU-minutes."]}}